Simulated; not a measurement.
{"step": "the O vacancy + H₂ → 2 H on its cations", "site": "a vacancy of O", "place": "6.1 Å into the β-Ga₂O₃ from interface 1, β-Ga₂O₃(-201) under amorphous SiO₂", "stack": "amorphous SiO₂ on β-Ga₂O₃(-201)", "series": ["the reactions of one O vacancy (at O66, a vacancy of O) in a stack of amorphous SiO₂ on β-Ga₂O₃(-201), by the reagent", "the step the O vacancy + H₂ → 2 H on its cations, at the O vacancy of β-Ga₂O₃ in a stack of amorphous SiO₂ on β-Ga₂O₃(-201), by its depth at interface 1, β-Ga₂O₃(-201) under amorphous SiO₂"], "model": "The clean cell has 249 atoms and is 10.6 × 10.6 Å in the plane. It repeats 14 Å of β-Ga₂O₃ and 13 Å of amorphous SiO₂, with no vacuum. The periodic stack has 14 Å of β-Ga₂O₃(-201), at its own lattice, and 13 Å of amorphous SiO₂, with two abrupt interfaces and no hydrogen. The glass was melted and quenched between the crystal's faces, with springs to keep the crystal whole, on the learned potential NEP89, and then annealed on the learned potential PET-MAD, while a restraint kept the layers from polarising along the normal. This one was chosen from 8 that r²SCAN relaxed, by their energies, gaps, built-in fields and odd coordinations. r²SCAN aged it by keeping whichever of 210 local disturbances lowered it, and relaxed its atoms and its period. In r²SCAN its highest filled orbital is a tail state, mostly on one O atom. It is one model of many possible local structures. In HSE06 the clean stack has filled states on O up to 0.4 eV over the crystal's valence edge, which can take a hole from a defect.", "method": "Plane-wave PAW DFT in our DFT code, with waves that fade out about a cutoff of 510 eV and end at 561, the one k-point (¼, ¼, ¼) and 0.01 eV of Gaussian smearing. A model of springs sketched routes for this step, with its possible partners and the sides from which they meet. A learned potential followed those, and proposed 2 routes. The meta-GGA r²SCAN took a single point at each one's top, and relaxed the ends of each, with all atoms free in a fixed lattice. It ran a climbing-image nudged elastic band of five inner images on 1 of them. The screened hybrid HSE06 then relaxed that route's ends and band again. The values in the double range-separated hybrid HISS are single points on HSE06's structures. The values in r²SCAN+rVV10 and the GGA RPBE are single points on r²SCAN's structures. The periodic images of each stage's fitted dipole are removed by this study's own model of layered dielectrics. Every functional's start, top and end were solved with a search for lower electronic states. This is one step at one site of one model, and another mechanism can be lower. The energies have no vibrations, tunnelling or temperature.", "known_errors": "Against 10 measured activation energies of H₂'s reaction with dangling bonds and of the H's loss, with zero-point terms, HSE06 was 0.35 eV off on average (16% of their size). That missed our marks, but beat predicting no change between like cases. The others' mean misses were: HISS 0.36 eV (17%), r²SCAN 0.39 eV (18%). At the Si and Ge of a channel, its barriers counted from H₂ in the gas were on average 0.33 eV too low (21%), and its energies to free an H atom 0.48 eV too high (18%). Some of the measured barriers count from H₂ dissolved in the oxide, which could move that first error by 0.1 eV (6%) either way. Those are all in Si, SiGe, SiC or SiO₂, and no other material's, passivant's or step's energy was checked. In 162 cases drawn at random, a wider search from another seed found a top over 0.1 eV lower in r²SCAN for 11, by up to 1.05 eV (65% of its barrier). In 124 cases, VASP's r²SCAN barrier on the same structures differed by 0.01 eV on average (0.9%). A site alone was relaxed once from the clean stack's structure, with no search for lower forms. ", "notes": ["In HSE06 and r²SCAN the start's H₂ is stretched, so it is bound to the site and not free.", "In r²SCAN the start lies under 0.03 eV below the top, and so is hardly a minimum."], "conventions": "The reaction energy is the end's less the start's. Each is this route's own local minimum, with the reactants or the products side by side, and their lowest form can lie well under it. Atoms keep their numbers in the clean stack, but for added ones and the site's own H, which follow those, and z runs across the layers. Each near atom is given in one periodic image, so a bond may cross the cell's edge. An IAO charge is an atom's charge in our DFT code's intrinsic atomic orbitals.", "bonds_in_HSE06": {"broken": ["Ga42–O132", "H250–H251"], "formed": ["Ga26–H250", "Ga27–H250", "Ga33–H251"]}, "barrier_eV": {"HSE06": 0.06, "HISS": 0.06, "r²SCAN": 0.02, "r²SCAN+rVV10": 0.02, "RPBE": 0.05}, "reverse_barrier_eV": {"HSE06": 1.69, "HISS": 2.04, "r²SCAN": 1.63, "r²SCAN+rVV10": 1.62, "RPBE": 1.17}, "reaction_energy_eV": {"HSE06": -1.63, "HISS": -1.98, "r²SCAN": -1.61, "r²SCAN+rVV10": -1.61, "RPBE": -1.12}, "eV over the neutral site alone and H₂ in the gas": {"start": {"HSE06": 2.33, "HISS": 2.55, "r²SCAN": 2.21, "r²SCAN+rVV10": 2.13, "RPBE": 2.24}, "top": {"HSE06": 2.39, "HISS": 2.61, "r²SCAN": 2.23, "r²SCAN+rVV10": 2.15, "RPBE": 2.3}, "end": {"HSE06": 0.69, "HISS": 0.56, "r²SCAN": 0.6, "r²SCAN+rVV10": 0.53, "RPBE": 1.13}}, "agreement_of_the_functionals": {"spread_of_the_barrier": "0.04 eV, or 67% of HSE06's barrier", "all_give_the_reaction_energy_one_sign": true}, "paths": {"HSE06": {"distance_along_it_angstrom": [0.0, 0.48, 0.92, 1.36, 1.75, 2.17, 2.55], "uncorrected_energy_eV": [0.0, 0.04, -0.33, -1.16, -1.52, -1.66, -1.68], "lengths_angstrom": {"Ga26–H250": [2.68, 2.4, 2.13, 1.87, 1.75, 1.74, 1.74], "Ga27–H250": [2.53, 2.3, 2.04, 1.84, 1.78, 1.73, 1.72], "Ga33–H250": [2.33, 2.28, 2.23, 2.29, 2.44, 2.59, 2.67], "Ga33–H251": [2.39, 2.37, 2.35, 2.25, 2.05, 1.88, 1.82], "Ga42–O132": [2.0, 2.07, 2.22, 2.37, 2.62, 2.87, 2.9], "Ga42–H251": [1.88, 1.73, 1.57, 1.53, 1.54, 1.54, 1.56], "H250–H251": [0.78, 0.85, 1.19, 1.61, 1.8, 1.81, 1.8]}}, "r²SCAN": {"distance_along_it_angstrom": [0.0, 0.31, 0.74, 1.18, 1.67, 2.3, 2.48], "uncorrected_energy_eV": [0.0, 0.01, -0.18, -0.96, -1.49, -1.65, -1.65], "lengths_angstrom": {"Ga26–H250": [2.63, 2.45, 2.18, 1.91, 1.74, 1.73, 1.73], "Ga27–H250": [2.49, 2.34, 2.08, 1.86, 1.76, 1.72, 1.71], "Ga33–H250": [2.32, 2.29, 2.23, 2.28, 2.45, 2.67, 2.68], "Ga33–H251": [2.38, 2.37, 2.36, 2.28, 2.03, 1.8, 1.8], "Ga42–O132": [2.02, 2.06, 2.2, 2.35, 2.65, 2.92, 2.93], "Ga42–H251": [1.85, 1.76, 1.61, 1.53, 1.53, 1.56, 1.56], "H250–H251": [0.78, 0.83, 1.08, 1.51, 1.8, 1.81, 1.79]}}}, "hydrogen's_vibrations_in_r²SCAN": {"moving_atoms_with_all_others_held": ["H250", "H251"], "harmonic_modes_per_cm": {"start": [359, 460, 751, 978, 1218, 3597], "top": [270, 447, 884, 987, 1373, 2918], "end": [639, 826, 980, 1353, 1482, 2021], "H₂ in the gas": [4437]}, "note": "The top's unstable mode needs atoms that are held here, so it isn't among these, and the top's zero-point term keeps a mode too many.", "zero_point_energy_to_add_eV": {"barrier": {"H": -0.03, "D": -0.021}, "top_over_H₂_in_the_gas": {"H": 0.15, "D": 0.11}, "reverse_barrier": {"H": -0.026, "D": -0.019}, "reaction_energy": {"H": -0.004, "D": -0.003}}}, "rates": {"about": "Estimates as (kT/h) exp(−barrier/kT), with any zero-point term above, and with no entropy or tunnelling. They are for atoms that already lie as at that end, so the supply of a reactant isn't in them. A barrier under 0.15 eV has none, nor has a path with no top between its ends, or an end that is held or that lies over a dip. The isotope ratio is from the harmonic partition functions of the modes above. An error of 0.1 eV is a factor of 18 at 125 °C, and of 6 at 400 °C.", "reverse at 125 °C": {"log10_per_second": {"HSE06": -8.1, "HISS": -12.6, "r²SCAN": -7.4, "r²SCAN+rVV10": -7.3, "RPBE": -1.6}, "spread_in_decades": 11.0, "rate_over_that_with_D_for_every_moving_H": 1.0}, "reverse at 400 °C": {"log10_per_second": {"HSE06": 0.7, "HISS": -1.9, "r²SCAN": 1.1, "r²SCAN+rVV10": 1.2, "RPBE": 4.6}, "spread_in_decades": 6.5, "rate_over_that_with_D_for_every_moving_H": 0.9}}, "electrons_in_HSE06": {"gap of β-Ga₂O₃, eV": 4.19, "start": {"iao_charges": {"H250": 0.05, "H251": 0.04, "Ga42": 1.1, "Ga33": 1.07, "Ga27": 0.83, "Ga26": 0.8}, "localised orbitals over the valence edge of β-Ga₂O₃": [{"eV": 3.19, "spin": "both", "filling": 1.0, "largest_shares": {"Ga26": 0.18, "Ga27": 0.15, "H250": 0.11, "O74": 0.1}}]}, "top": {"iao_charges": {"H250": 0.06, "H251": -0.06, "Ga42": 1.06, "Ga33": 1.08, "Ga27": 0.86, "Ga26": 0.84}, "localised orbitals over the valence edge of β-Ga₂O₃": [{"eV": 3.26, "spin": "both", "filling": 1.0, "largest_shares": {"H250": 0.15, "Ga26": 0.14, "Ga27": 0.12, "H251": 0.11}}]}, "end": {"iao_charges": {"H250": -0.2, "H251": -0.2, "Ga42": 1.01, "Ga33": 1.09, "Ga27": 1.03, "Ga26": 1.04}, "localised orbitals over the valence edge of β-Ga₂O₃": [{"eV": 1.14, "spin": "both", "filling": 1.0, "largest_shares": {"H250": 0.22, "H251": 0.19, "O74": 0.09, "O78": 0.06}}]}}, "ends_in_HSE06": {"start": [{"atom": "H250", "bonds_angstrom": {"H251": 0.778}}, {"atom": "H251", "bonds_angstrom": {"H250": 0.778, "Ga42": 1.879}, "bond_angles_degrees": [89.2]}, {"atom": "Ga42", "bonds_angstrom": {"O103": 1.791, "O97": 1.816, "O91": 1.824, "H251": 1.879, "O132": 2.003}}, {"atom": "Ga33", "bonds_angstrom": {"O81": 1.861, "O79": 1.962, "O78": 1.966, "O63": 2.026, "O68": 2.051}}, {"atom": "Ga27", "bonds_angstrom": {"O84": 1.99, "O76": 1.992, "O74": 2.025, "O63": 2.06, "O69": 2.176}}, {"atom": "Ga26", "bonds_angstrom": {"O90": 1.984, "O80": 2.032, "O74": 2.043, "O68": 2.072, "O70": 2.271}}], "end": [{"atom": "H250", "bonds_angstrom": {"Ga27": 1.72, "Ga26": 1.741}, "bond_angles_degrees": [116.0]}, {"atom": "H251", "bonds_angstrom": {"Ga42": 1.557, "Ga33": 1.818}, "bond_angles_degrees": [164.1]}, {"atom": "Ga42", "bonds_angstrom": {"H251": 1.557, "O103": 1.802, "O97": 1.836, "O91": 1.845}, "bond_angles_degrees": [103.8, 106.8, 108.8, 109.3, 113.7, 114.1]}, {"atom": "Ga33", "bonds_angstrom": {"H251": 1.818, "O81": 1.876, "O78": 1.932, "O79": 1.941, "O63": 2.081, "O68": 2.142}}, {"atom": "Ga27", "bonds_angstrom": {"H250": 1.72, "O76": 1.924, "O84": 1.934, "O63": 1.998, "O74": 2.029, "O69": 2.133}}, {"atom": "Ga26", "bonds_angstrom": {"H250": 1.741, "O80": 1.93, "O90": 1.931, "O68": 1.986, "O74": 1.999, "O70": 2.238}}]}, "near_atoms_in_HSE06_angstrom": {"start": {"H251": [-0.24, 0.1, 0.1], "H250": [0.32, -0.25, -0.31], "Ga42": [0.6, -0.44, 1.69], "O78": [-2.08, 0.29, -1.04], "O103": [-0.6, 0.84, 2.07], "Ga33": [-0.56, 0.89, -2.13], "O79": [0.13, 2.32, -0.97], "O91": [0.08, -2.14, 1.31], "O97": [2.29, 0.07, 1.25], "Ga27": [0.41, -2.11, -2.03], "Ga43": [-1.66, -2.42, 0.8], "O69": [-1.47, -2.54, -1.02], "Ga26": [2.33, -0.23, -2.08], "O63": [-0.91, -0.89, -3.03], "Ga41": [2.72, 1.77, 0.81], "O70": [2.87, 1.7, -1.01], "O68": [1.23, 1.21, -3.09], "Ga34": [-2.68, -1.31, -2.01], "O84": [1.37, -3.35, -0.8], "O132": [1.52, -1.32, 3.23], "O90": [3.53, -1.24, -0.87], "Ga32": [1.69, 2.9, -2.05], "O81": [-1.57, 1.94, -3.3], "Ga52": [1.02, -3.19, 2.53], "Ga36": [3.03, -2.87, -0.25], "O74": [1.78, -1.65, -3.45], "Ga51": [3.34, -0.98, 2.52], "Ga57": [0.53, -0.6, 4.64], "O76": [-0.3, -3.67, -3.05], "O80": [3.98, 0.45, -3.06], "Ga28": [-1.84, -4.3, -2.0], "Ga30": [4.63, 1.98, -2.02]}, "top, those over 0.1 Å from the start": {"H251": [0.0, 0.0, 0.0], "H250": [0.52, -0.37, -0.57], "Ga42": [0.58, -0.42, 1.58]}, "end, those over 0.1 Å from the start": {"H251": [0.02, 0.1, -0.44], "H250": [1.21, -0.96, -1.29], "Ga42": [0.41, -0.22, 1.03], "O78": [-2.18, 0.28, -1.05], "Ga33": [-0.59, 0.9, -1.95], "O91": [0.08, -2.02, 1.29], "Ga27": [0.4, -2.26, -2.07], "Ga26": [2.52, -0.23, -2.18], "O63": [-0.81, -0.92, -2.94], "O68": [1.28, 1.09, -2.99], "O132": [1.68, -1.44, 3.34], "Ga52": [1.04, -3.08, 2.51], "O74": [1.85, -1.69, -3.37], "Ga57": [0.53, -0.6, 4.46]}}, "run_times": ["r²SCAN relaxation in our DFT code (249 atoms): 51 s on 16 vCPUs (AMD EPYC).", "r²SCAN single point with a search for lower states in our DFT code, 5 runs (248 to 250 atoms): 101 to 208 s each on 16 vCPUs (AMD EPYC, Intel Xeon).", "sketches of the reaction's routes from a model of springs: 4 s on 2 vCPUs (Intel Xeon).", "searches for saddles and their ends with a learned potential, and not DFT (250 atoms): 23 s on one shared H100.", "r²SCAN single point in our DFT code, 2 runs (250 atoms): 54 to 87 s each on 16 vCPUs (AMD EPYC, Intel Xeon).", "r²SCAN relaxation of a reaction's end in our DFT code, 5 runs (248 to 250 atoms): 88 to 683 s each on 16 vCPUs (AMD EPYC, Intel Xeon, Intel Xeon 6975P-C).", "r²SCAN elastic band in our DFT code (250 atoms): 1,450 s on 16 vCPUs (Intel Xeon).", "HSE06 relaxation in our DFT code (249 atoms): 293 s on 16 vCPUs (AMD EPYC).", "HSE06 single point with a search for lower states in our DFT code (249 atoms): 37 s on one H200.", "HSE06 relaxation of a reaction's end in our DFT code, 3 runs (248 to 250 atoms): 312 to 648 s each on 16 vCPUs (Intel Xeon, Intel Xeon 6975P-C).", "HSE06 elastic band in our DFT code (250 atoms): 2,428 s on 32 vCPUs (AMD EPYC).", "HSE06 single point with a search for lower states in our DFT code, 4 runs (248 to 250 atoms): 643 to 1,822 s each on 32 vCPUs (AMD EPYC, Intel Xeon).", "HISS single point with a search for lower states in our DFT code, 4 runs (248 to 250 atoms): 606 to 1,046 s each on 32 vCPUs (AMD EPYC, Intel Xeon).", "HISS single point with a search for lower states in our DFT code (249 atoms): 61 s on one H100.", "RPBE single point with a search for lower states in our DFT code, 5 runs (248 to 250 atoms): 121 to 255 s each on 16 vCPUs (AMD EPYC, AMD EPYC 9755, Intel Xeon).", "r²SCAN+rVV10 single point with a search for lower states in our DFT code, 5 runs (248 to 250 atoms): 109 to 209 s each on 16 vCPUs (AMD EPYC, Intel Xeon, Intel Xeon 6975P-C).", "r²SCAN displacements of hydrogen in our DFT code, 3 runs (250 atoms): 486 to 507 s each on 16 vCPUs (Intel Xeon 6975P-C)."]}